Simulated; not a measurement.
{"formula": "CuMg2GaSe4", "space_group": "I-42m", "property": "spin–orbit splittings at the band edges", "method": {"name": "r²SCAN with spin–orbit coupling", "program": "dft", "known_error": "In our tests on 11 semiconductors with no atom heavier than tellurium, r²SCAN's split-off energies were typically 5% under the measured ones (in Carrier and Wei, arXiv:cond-mat/0403409), while its gaps are usually too narrow, and its spin splittings have had only one test against measurement (Sakano et al., arXiv:1205.3005)."}, "notes": ["The bands, and so the gap, were made self-consistent with spin–orbit coupling, with no atom moved.", "The remaining notes are on the crystal's structure and ground state.", "r²SCAN puts Cu's and Ag's filled d levels too high, so such a compound's gap is typically 0.6 to 1.1 eV too narrow, and can close."], "structure": {"cell": {"a": 5.778, "c": 11.507}, "sites": [["Cu", "2a", 0, 0, 0], ["Mg", "4d", 0, 0.5, 0.25], ["Ga", "2b", 0, 0, 0.5], ["Se", "8i", 0.2483, 0.2483, 0.3837]], "relaxed_in": "r²SCAN", "starting_structure": "a calculated one, made by putting other elements into a structure from the Materials Project or the Crystallography Open Database and relaxing it with the learned potential PET-OMat"}, "values": {"r²SCAN_gap_without_the_coupling_eV": 1.43, "r²SCAN_gap_with_the_coupling_eV": 1.41, "valence_top_at": "Γ", "conduction_bottom_at": "Γ", "valence_split_off_energy_eV": 0.094, "valence_spin_splitting_meV": 4, "valence_spin_splitting_coefficient_α_eV_Å": 0.12, "conduction_spin_splitting_meV": 0, "conduction_spin_splitting_coefficient_α_eV_Å": "under 0.05"}, "ground_state": {"method": "r²SCAN", "program": "dft", "energy_above_hull_meV_per_atom": 30, "magnetic_order": "none"}, "notes_on_the_results": {"notes": ["Without the coupling, the valence edge at Γ has three levels within 90 meV. With it, the second pair of levels there lies 75 meV lower than the first, and the third 151 meV lower. That fits one threefold level which the crystal field has split, with a split-off energy of 94 meV, though the levels' orbitals weren't examined.", "Without the coupling, the conduction edge isn't a threefold level that lies clear of the other bands, so it gets no split-off energy.", "Spins at the valence edge: the band's two branches lie 4.3 meV apart. The edge lies 0.018 Å⁻¹ from Γ, where time reversal makes them meet, and under 1 meV higher than the band there. Near Γ they part by 2αk, with a linear coefficient α of 0.12 eV Å across [0 0 1] and next to nothing along it. The spins turn the opposite way to k as k goes round the point, in Dresselhaus's pattern. Their component along any one axis makes up at most 50% of their squared length, with each direction of k weighted by its splitting squared. By the same measure, Rashba's pattern makes up 0%.", "Spins at the conduction edge: the band's two branches lie within 1 meV of each other. Near Γ they have no splitting that is linear in k, or one with a coefficient under 0.05 eV Å."]}, "run_times": {"this_property": ["r²SCAN+SOC single point with band energies (8 atoms, 75 k-points, with a search for the band edges over many further k-points): 51 s on 16 vCPUs (AMD EPYC)."]}}